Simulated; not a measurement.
{"formula": "NaAu(SO4)2", "space_group": "P2_1/c", "property": "spin–orbit splittings at the band edges", "method": {"name": "r²SCAN with spin–orbit coupling", "program": "dft", "known_error": "In our tests on 11 semiconductors with no atom heavier than tellurium, r²SCAN's split-off energies were typically 5% under the measured ones (in Carrier and Wei, arXiv:cond-mat/0403409), while its gaps are usually too narrow, and its spin splittings have had only one test against measurement (Sakano et al., arXiv:1205.3005)."}, "notes": ["The bands, and so the gap, were made self-consistent with spin–orbit coupling, with no atom moved.", "The crystal has an inversion, which with time reversal keeps every level twofold, so no band's spins are split.", "Coordinates of k are in the reciprocal axes of the conventional cell.", "The remaining notes are on the crystal's structure and ground state.", "In our tests on compounds of Rh, Ir, Pd, Pt or Au with oxygen or a halogen, the gap in r²SCAN was typically 30 to 50% narrower than HSE06's, which may itself be too wide."], "structure": {"cell": {"a": 4.715, "b": 8.373, "c": 9.165, "beta": 114.73}, "sites": [["Na", "2a", 0, 0, 0], ["Au", "2c", 0, 0, 0.5], ["S", "4e", 0.3968, 0.2093, 0.3868], ["O", "4e", 0.2337, 0.1097, 0.2497], ["O", "4e", 0.2467, 0.7047, 0.0602], ["O", "4e", 0.3185, 0.1233, 0.8709], ["O", "4e", 0.365, 0.1404, 0.5352]], "relaxed_in": "r²SCAN", "starting_structure": "a measured one from the Crystallography Open Database"}, "values": {"r²SCAN_gap_without_the_coupling_eV": 2.26, "r²SCAN_gap_with_the_coupling_eV": 2.29, "valence_top_at": "zone-boundary point k = (0.5, 0, 0)", "conduction_bottom_at": "near k = (0.29, 0, −0.54)", "valence_spin_splitting_meV": 0, "valence_spin_splitting_coefficient_α_eV_Å": 0, "conduction_spin_splitting_meV": 0, "conduction_spin_splitting_coefficient_α_eV_Å": 0}, "ground_state": {"method": "r²SCAN", "program": "dft", "energy_above_hull_meV_per_atom": 0, "magnetic_order": "none"}, "notes_on_the_results": {"notes": ["Without the coupling, neither edge is a threefold level that lies clear of the other bands, so no split-off energy is given."]}, "run_times": {"this_property": ["r²SCAN+SOC single point with band energies (24 atoms, 45 k-points, with a search for the band edges over many further k-points): 23 s on 16 vCPUs (AMD EPYC)."]}}